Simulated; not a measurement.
{"formula": "Sr4Se3S", "space_group": "P4/mmm", "property": "point defect", "of": {"defect": "F on S's site"}, "method": {"name": "r²SCAN+rVV10 supercell at one k-point, searched from several starting structures in PBEsol, corrected for its size, and set against HSE06's band edges", "program": "VASP 6.6.1, with our DFT code for the band edges and the permittivity, and pydefect 0.10.1 for the correction"}, "notes": ["Charges from +1 to −1 were calculated, in a supercell of 48 atoms whose images lie 9.8 Å apart. There, at one mean-value k-point, away from Γ, VASP relaxed 13 defect structures with PBEsol, and then, with r²SCAN+rVV10, the best at each charge that the defect held. A relaxation stops, often at its first step in the second functional, once it is predicted to gain under 4 meV more in the first or 8 meV in the second, and that gain is counted. One that runs out of steps may have up to 50 meV left. The size correction (after Kumagai and Oba) uses a static permittivity of 10.3 to 10.5 by axis.", "The remaining notes are on the crystal's structure and ground state.", "The gap in r²SCAN+rVV10 is typically 20 to 30% too narrow, by our tests."], "caution": "Some of these results are doubtful; see the notes after them.", "structure": {"cell": {"a": 4.377, "c": 12.371}, "sites": [["Sr", "1a", 0, 0, 0], ["Sr", "1b", 0, 0, 0.5], ["Sr", "2h", 0.5, 0.5, 0.2549], ["Se", "1c", 0.5, 0.5, 0], ["Se", "2g", 0, 0, 0.2516], ["S", "1d", 0.5, 0.5, 0.5]], "relaxed_in": "r²SCAN+rVV10", "starting_structure": "a calculated one from the Open Quantum Materials Database"}, "values": {"host_band_gap_eV": 3.1, "stable_charges": [1, 0], "further_charges_may_be_stable": true, "transition_levels": [{"charges": "+1/0", "above_valence_band_eV": null, "below_conduction_band_eV": null}], "formation_energy_with_fermi_level_at_valence_band_top_eV": {"+1": -1.75, "0": null, "-1": 4.71}, "formation_energy_with_fermi_level_in_mid_gap_eV": -0.2, "growth_for_these_energies": {"favours_the_defect": "most", "chemical_potentials_from_elements_at_0_K_eV": {"F": -6.42, "S": -4.98}, "in_equilibrium_with": ["the phases into which the crystal would decompose, in its place", "elemental Sr", "solid SrS from the Materials Project", "solid SrF₂ from the Materials Project"]}}, "ground_state": {"method": "r²SCAN+rVV10", "program": "our DFT code", "energy_above_hull_meV_per_atom": 8, "magnetic_order": "none"}, "notes_on_the_results": {"notes": ["Aligned by the mean electrostatic potential, HSE06's valence-band top lies 0.33 eV below r²SCAN+rVV10's, and its conduction-band bottom 0.19 eV above r²SCAN+rVV10's, whose gap is 2.58 eV with the supercell's settings. Unless it is said below, a deep level stays put while those edges move, so its depth changes by that edge's shift.", "The level (+1/0) isn't settled: at a charge of 0, the search for a trapped electron found only one that has at most a quarter of its orbital on any one atom, and whose depth this method can't give. Such a carrier can still be a small polaron that one atom shares with its neighbours. By r²SCAN or r²SCAN+rVV10, with the self-interaction taken out, most that we examined had over two thirds of their orbital on seven atoms. It isn't known whether the defect can turn negative.", "At a charge of +1, it has 3 Sr at 2.56 to 2.59 Å, where S had 6 Sr at 3.03 to 3.09 Å (of which 3 Sr are now 3.77 to 3.94 Å away), and lies 0.9 Å off the site.", "At a charge of −1 it or the atoms near it can rearrange, but the best such structure that was found misses being stable by 0.30 eV where it comes nearest: it has 3 Sr at 2.39 Å, where S had 6 Sr at 3.03 to 3.09 Å (of which 3 Sr are now 4.30 to 4.48 Å away), and lies 1.8 Å off the site.", "These energies put the crystal 8 meV per atom above its competing phases of other formulas, which is within the functional's error, so it is taken as level with them, which narrows the chemical potentials' range or fixes them.", "These further numbers aren't settled. A state at a charge of 0 isn't counted, since a carrier might trap itself more deeply. If it is counted, then by r²SCAN+rVV10's own states, at +1, 0 and −1, (+1/0) lies 0.25 eV below the conduction-band bottom. At a charge of 0 the search for a trapped electron found one that is bound by 0.40 eV, but only 17% of it lies on its leading atom. The distortion that traps the electron costs 0.87 eV, so that its light would peak at 1.83 eV.", "These numbers aren't settled, and are only for information. With the Fermi level at the valence-band top, the formation energy came out at 1.30 eV or less at a charge of 0. A bound isn't a run's energy, but that of the next charge with a weakly bound carrier added.", "F₂ is taken as no richer than at 1000 K and 1 bar, and all else is at 0 K. With the Fermi level less than 1.75 eV above the valence-band top its energy is below zero, so it would form until it had pushed the Fermi level back.", "Only the nearest neighbours are listed, so longer bonds may be left out. HSE06 often makes so wide a gap too narrow, by a few tenths of an eV or, in the widest, by over 2 eV, so levels may lie further from one edge or both than is given, and one just inside the true gap may be missed. The edges' error also passes into the formation energies of charged states, and of those with a shallow or localised carrier.", "Another form of this crystal is 4 meV per atom lower, so this one may be unstable to a distortion that this supercell can't hold."], "on_the_method": {"known_error": "Twenty donors' levels were 0.15 eV from measured ones on average, but the seven deeper than 0.1 eV were 0.4 off and the worst 1.4; formation energies were 0.5 eV off for Schottky and Frenkel pairs, nearly all in halides, and a like calculation of neutral oxygen vacancies was 0.8 eV off."}}, "run_times": {"this_property": ["Our DFT code, r²SCAN single point, 2 runs (8 atoms): 12 s (36 k-points) and 19 s (144 k-points) on 4 vCPUs (Intel Xeon).", "Our DFT code, r²SCAN single point with band energies, 3 runs (8 atoms): from 10 s (36 k-points, bands at 8 k-points) to 16 s (36 k-points, bands at 40 k-points) on 4 vCPUs (Intel Xeon), summing to 39 s.", "Our DFT code, HSE06 single point (8 atoms, 36 k-points): 24 s on 16 vCPUs (Intel Xeon).", "Our DFT code, r²SCAN DFPT Γ-point phonons, permittivity and Born charges with their ground state (8 atoms, 72 k-points, further k-points of its own for the field's response): 55 s on 16 vCPUs (Intel Xeon).", "pydefect, finite-size charge corrections, 14 runs: 2 to 3 s each on 4 vCPUs (Intel Xeon), summing to 30 s.", "Its runs, timed or not, include those on the perfect crystal, and any on an element, but not those behind its hull of competing phases."]}}